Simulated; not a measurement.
{"formula": "Mg4Al3", "space_group": "P6/mmm", "property": "optical response and colour of a metal", "method": {"name": "r²SCAN", "program": "dft", "known_error": "In our tests on 21 metals, its reflectance near 633 nm missed the measured one by 4 percentage points in the median, but by 19 to 28 in copper, TiN and AuAl₂, and in an earlier test by 38 in VN."}, "notes": ["The spectrum is that of independent particles, without local fields or spin–orbit coupling. The free electrons' damping isn't calculated, but taken as 0.1 eV. The transitions between bands are smeared by 0.1 eV, and their lifetimes, which would smooth peaks and dips, are left out.", "A reflectance is a flat surface's at normal incidence, and the colour is that of its mirror reflection in daylight. They and ε are means over polarisations. The film is free-standing and has that mean ε, and the sunlight is AM1.5G. The sphere is far smaller than the wavelength, and a value for a range is a mean over photon energy. The dip is the lowest clear local minimum from 390 to 750 nm, and its place is only rough.", "The lowest plasmon is taken as the first energy at which ε₁ rises through zero with an ε₂ under 2, or under 5 if that zero is sharp. The strongest peak of energy loss can lie far higher. Over 8 eV ε₁ often grazes zero, so the plasmon can be many eV wide, and another zero could have counted. Its energy hasn't been tested against measurement."], "values": {"unscreened_plasma_energy_of_free_electrons_eV": 8.04, "least_unscreened_plasma_energy_over_polarisations_eV": 7.31, "polarisation_of_plasmon_and_onset": "across c", "lowest_plasmon_eV": 12.93, "interband_onset_eV": null, "reflectance_percent": {"450 nm": 83, "550 nm": 88, "633 nm": 88, "650 nm": 88}, "permittivity_at_633_nm": {"ε1": -35, "ε2": 15}, "dip_in_reflectance": {"wavelength_nm": 470, "reflectance_percent": 82}, "interband_ε2": {"0.5 eV": 150, "0.75 eV": 74, "1 eV": 60, "1.25 eV": 37, "1.5 eV": 24, "2 eV": 13, "3 eV": 5.3, "5 eV": 1.2}, "plasmonic_quality_−ε1/ε2_at_633_nm": 2.3, "colour_CIELAB": {"L*": 95, "a*": -1, "b*": 3, "C*": 3}, "sunlight_absorbed_by_an_opaque_piece_percent": 12, "daylight_through_a_10_nm_film_percent": 19, "width_of_hyperbolic_range_eV": 0.0, "absorption_of_a_small_sphere_in_water_um2_per_um3": {"400 to 700 nm": 6.0, "700 to 1350 nm": 1.2}, "mean_interband_ε2_from_800_to_2500_nm": 60}, "structure": {"cell": {"a": 5.367, "c": 5.58}, "sites": [["Mg", "2c", "1/3", "2/3", 0], ["Mg", "2e", 0, 0, 0.2481], ["Al", "3g", 0.5, 0, 0.5]], "relaxed_in": "r²SCAN", "starting_structure": "a calculated one from the Alexandria database"}, "ground_state": {"method": "r²SCAN", "program": "dft", "energy_above_hull_meV_per_atom": 39, "magnetic_order": "none"}, "notes_on_the_results": {"notes": ["The free electrons' plasma energy is 8.04 eV (8.4 across c and 7.3 along c). The plasmon is given for light polarised across c, where the crystal conducts best. With the transitions between bands, the lowest plasmon lies at 12.93 eV, where that polarisation's ε₁ rises through zero and ε₂, with the free electrons' part, is 0.05.", "For light polarised across c, the ε₂ of the transitions between bands is already over 1 at 0.3 eV, the lowest energy that is looked at, so no onset is given. A clear window, in which it stays under 1 just above the plasmon, is looked for only where the plasmon lies under 5 eV.", "Between 0.5 and 5 eV, a small sphere of it in water absorbs with its most prominent peak at 2.62 eV, where its cross-section for each volume is 9.4 μm² per μm³ and ε is −10 + 11i for the polarisation that absorbs most. By 5 eV that cross-section has risen further, to 112. The sphere's plasmon needs ε₁ near −3.5 and a small ε₂."]}, "run_times": {"this_property": ["r²SCAN single point with independent-particle optics (7 atoms, 8×8×8 k-mesh, 68 bands, k·p interpolation between the k-points): 39 s on 4 vCPUs (AMD EPYC)."]}}